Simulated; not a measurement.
{"formula": "Tl2NiHfO6", "space_group": "R3", "property": "magnetic ground state among collinear orders", "method": {"name": "r²SCAN+U (U = 2.4 eV on Ni)", "program": "dft", "known_error": "On oxides and halides with a U in our tests, it told rightly whether a magnet has a net moment or is an antiferromagnet in 158 of 184, missed measured ordered moments by 0.3 μB on average, and gave an order to 10 of 11 that really have none. Its competing phases and elements may have used any of our builds. Put on one zero, their energies agreed within 0.13 meV per atom in nine of ten, but about one magnetic run in fifty ended in another state."}, "notes": ["The moments are spins alone, and a site's is that within a sphere whose radius is about 0.4 of its atom's shortest bond.", "A label such as O2 counts that element's sites, in the structure's order.", "The values with spin–orbit coupling rest on a further run, with no atom moved and the spins started along c. All the others leave it out.", "In our tests on oxides of divalent Mn or Ni, the gap in r²SCAN with a U was mostly too narrow, by up to 1.8 eV."], "caution": "Some of these results are doubtful; see the notes after them.", "structure": {"cell": {"a": 5.504, "c": 14.324}, "sites": [["Tl", "3a", 0, 0, 0], ["Tl", "3a", 0, 0, 0.4908], ["Ni", "3a", 0, 0, 0.7174], ["Hf", "3a", 0, 0, 0.2223], ["O", "9b", 0.0568, 0.709, 0.2928], ["O", "9b", 0.0594, 0.3505, 0.792]], "relaxed_in": "r²SCAN+U (U = 2.4 eV on Ni)", "starting_structure": "a calculated one from the Alexandria database"}, "values": {"magnetic_order": "antiferromagnetic", "kind_of_order_is_decided_in_this_method": true, "net_moment_μB_per_formula_unit": 0.0, "site_moments_μB": {"Ni": [1.72, -1.72], "O2": [0.03, -0.03], "O1": [0.03, -0.03]}, "with_spin_orbit": {"sizes_of_spin_moments_μB": {"Ni": 1.72}}, "without_it_on_the_same_k_points": {"sizes_of_spin_moments_μB": {"Ni": 1.72}}, "list_of_orders_from_another_structure_or_filling": [{"order": "spins opposed in all of the Ni–Ni pairs at 5.50 Å and half at 5.62 Å", "energy_meV_per_magnetic_atom": -2.8}, {"order": "the ground state's order (spins opposed in none of the Ni–Ni pairs at 5.50 Å and half at 5.62 Å)", "energy_meV_per_magnetic_atom": -2.5}, {"order": "spins opposed in none of the Ni–Ni pairs at 5.50 Å and all at 5.62 Å", "energy_meV_per_magnetic_atom": -0.6}, {"order": "parallel spins", "energy_meV_per_magnetic_atom": 0}]}, "ground_state": {"method": "r²SCAN+U", "program": "dft", "energy_above_hull_meV_per_atom": 79}, "notes_on_the_results": {"notes": ["By their coarse meshes of k-points, the list's energies can be several meV off.", "The runs in the list of orders had another structure, spin state or filling of the orbitals than the ground state, so their energies don't measure the coupling of its spins.", "The crystal's relaxation began in space group C2 with 10 atoms in the primitive cell, and didn't keep that symmetry, though it ended within 0.03 Å of some that it had lacked.", "Spins are opposed in 2/3 of the Ni–Ni pairs at 5.50 Å and in 1/3 at 5.74 Å. The spins form alternating (−1 1 1) layers, 4.5 Å apart.", "This is the lowest state found from 12 collinear starts. The list's distances and energies, per Ni, are from rougher runs with fewer k-points, on one structure from earlier in the search, far from the final one. With the two compared states relaxed and with the full k-points, this state lies 1.1 meV per Ni below parallel spins. The order that is lowest in the list has no final run to set against this one, so the pattern of the opposed spins is in doubt. In the list, the state at 0 is a metal.", "Parallel spins gain 207 meV per Ni by a distortion that changes the crystal's symmetry, to which an opposed order led, and the comparison allows for that."]}}